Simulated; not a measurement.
{"formula": "Mg17InAl11", "space_group": "Cm", "property": "plasma frequency and Fermi velocity", "method": {"name": "r²SCAN", "program": "The DFT code and BoltzTraP2 26.3.1", "known_error": "In our tests on 28 metals, its plasma frequencies missed the measured ones by 13% in the median and were mostly too high, most of all in the magnets Fe and FeSn, at 1.7 and 2.6 times the measured."}, "notes": ["BoltzTraP2 interpolated the bands from 16263 irreducible k-points. The sums over the Fermi surface are at 300 K, without spin–orbit coupling. The plasma frequency is Drude's, unscreened. All electrons are taken to have one mean free path λ, which isn't calculated. Correlations that make electrons heavier are left out."], "values": {"plasma_frequency_eV": 4.39, "rms_fermi_velocity_1e5_m_per_s": 6.76, "resistivity_times_mean_free_path_1e-16_ohm_m2": 18.8, "lowest_plasma_frequency_eV": 4.33, "highest_plasma_frequency_eV": 4.44, "resistivity_times_mean_free_path_along_best_axis_1e-16_ohm_m2": 18.6, "resistivity_times_mean_free_path_along_worst_axis_1e-16_ohm_m2": 19.1}, "structure": {"cell": {"a": 10.503, "b": 14.84, "c": 9.106, "beta": 125.19}, "sites": [["Mg", "2a", 0, 0, 0], ["Mg", "2a", 0.0071, 0, 0.3475], ["Mg", "2a", 0.3121, 0, 0.0591], ["Mg", "2a", 0.3477, 0, 0.6865], ["Mg", "2a", 0.6066, 0, 0.6318], ["Mg", "4b", 0.019, 0.3019, 0.6626], ["Mg", "4b", 0.043, 0.3538, 0.3468], ["Mg", "4b", 0.2019, 0.1998, 0.0297], ["Mg", "4b", 0.3349, 0.3255, 0.3499], ["Mg", "4b", 0.3463, 0.3416, 0.7422], ["Mg", "4b", 0.4441, 0.1597, 0.9438], ["In", "2a", 0.6318, 0, 0.1683], ["Al", "2a", 0.8268, 0, 0.5422], ["Al", "4b", 0.0018, 0.1832, 0.1603], ["Al", "4b", 0.0996, 0.0934, 0.7136], ["Al", "4b", 0.1885, 0.183, 0.5306], ["Al", "4b", 0.2313, 0.4063, 0.9754], ["Al", "4b", 0.2797, 0.0907, 0.3446]], "relaxed_in": "r²SCAN", "starting_structure": "a calculated one from the Materials Project"}, "ground_state": {"method": "r²SCAN", "program": "dft", "energy_above_hull_meV_per_atom": 9, "magnetic_order": "none"}, "notes_on_the_results": {"notes": ["The plasma frequency is 4.44 eV at 19° from the normal to the bc plane, 4.39 along b and 4.33 at 19° from c, with a root mean square of 4.39. On their own k-mesh, these sums have 0.32 states per eV and atom at the Fermi level.", "The resistivity times λ is 18.6 × 10⁻¹⁶ Ω m² at 12° from the normal to the bc plane, 18.7 along b and 19.1 at 12° from c, with a harmonic mean of 18.8."]}, "run_times": {"this_property": ["r²SCAN single point with band energies, 30 runs (29 atoms, 90 k-points): from 36 s (bands at 39 k-points) to 6.7 min (bands at 1,158 k-points) on 16 vCPUs (AMD EPYC), summing to 1.8 h.", "BoltzTraP2, band interpolation and Boltzmann transport, 5 runs (29 atoms): from 6 s (9 bands, 39 irreducible k-points) to 26 s (10 bands, 2,112 irreducible k-points) on 4 vCPUs (AMD EPYC), summing to 55 s.", "BoltzTraP2, band interpolation and Boltzmann transport, 2 runs (29 atoms, 10 bands): 85 s (5,791 irreducible k-points) and 17 min (16,263 irreducible k-points) on 32 vCPUs (Intel Xeon).", "Together these used 39 vCPU-hours."]}}